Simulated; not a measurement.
{"formula": "C17H17N3", "space_group": "P-1", "property": "effective masses", "method": {"name": "r²SCAN+rVV10 without spin–orbit coupling or phonons, as the bare bands' conductivity masses, averaged over each edge's carriers at 300 K", "program": "The DFT code and BoltzTraP2 26.3.1"}, "notes": ["A carrier's mass is the harmonic mean over directions.", "The distance to the next band is the least at one k-point, among the states within 0.1 eV of the edge.", "A density-of-states mass gives the effective density of states at 300 K, and can lie under the conductivity mass where a band isn't parabolic.", "Values are capped at 50 mₑ. A heavier mass is only rough, and the interpolation's noise can make it far too light.", "Coordinates of k are in the reciprocal axes of the conventional cell.", "The remaining notes are on the crystal's structure and ground state.", "In a crystal of molecules, the gap in r²SCAN+rVV10 was typically 35 to 45% narrower than by G₀W₀ in our tests."], "caution": "Some of these results are doubtful; see the notes after them.", "structure": {"cell": {"a": 5.549, "b": 8.753, "c": 14.334, "alpha": 103.15, "beta": 98.75, "gamma": 94.24}, "sites": [["C", "2i", 0.0106, 0.487, 0.3076], ["C", "2i", 0.0554, 0.6058, 0.3995], ["C", "2i", 0.0775, 0.1818, 0.4871], ["C", "2i", 0.1221, 0.2948, 0.5749], ["C", "2i", 0.1439, 0.8332, 0.5764], ["C", "2i", 0.1751, 0.3732, 0.9377], ["C", "2i", 0.2102, 0.5869, 0.7482], ["C", "2i", 0.2411, 0.087, 0.9149], ["C", "2i", 0.278, 0.6223, 0.4631], ["C", "2i", 0.2577, 0.8761, 0.2814], ["C", "2i", 0.2931, 0.2322, 0.8929], ["C", "2i", 0.3214, 0.7347, 0.5512], ["C", "2i", 0.3089, 0.8015, 0.9028], ["C", "2i", 0.3569, 0.9572, 0.877], ["C", "2i", 0.4587, 0.2429, 0.83], ["C", "2i", 0.4274, 0.8872, 0.2108], ["C", "2i", 0.4774, 0.029, 0.1853], ["H", "2i", -0.0034, 0.3782, 0.8944], ["H", "2i", 0.1158, 0.0774, 0.965], ["H", "2i", 0.2889, 0.4831, 0.943], ["H", "2i", 0.1384, 0.9701, 0.2861], ["H", "2i", 0.1792, 0.9217, 0.6449], ["H", "2i", 0.2147, 0.1036, 0.4689], ["H", "2i", 0.1432, 0.763, 0.2613], ["H", "2i", 0.2248, 0.8148, 0.9678], ["H", "2i", 0.144, 0.3694, 1.0106], ["H", "2i", 0.2936, 0.3044, 0.6248], ["H", "2i", 0.3992, 0.5787, 0.7389], ["H", "2i", 0.3616, 0.8861, 0.3544], ["H", "2i", 0.4152, 0.5456, 0.4427], ["H", "2i", 0.3827, 0.1294, 0.213], ["H", "2i", 0.4939, 0.7447, 0.6006], ["H", "2i", 0.4801, 0.7498, 0.9155], ["H", "2i", 0.503, 0.3555, 0.8129], ["N", "2i", 0.0975, 0.3227, 0.1815], ["N", "2i", 0.1466, 0.6865, 0.8245], ["N", "2i", 0.1938, 0.4281, 0.2617]], "relaxed_in": "r²SCAN+rVV10", "starting_structure": "a measured one from the Crystallography Open Database"}, "values": {"electron_mass_mₑ": 2.3, "electron_masses_by_direction_mₑ": {"at 20° from [1−10]": 1.7, "at 8° from [011]": 2.4, "at 31° from [110]": 3.4}, "electron_density_of_states_mass_mₑ": 2.1, "effective_density_of_conduction_states_at_300_K_per_cm3": 7.9e+19, "conduction_bottom_at": "zone-boundary point k = (0.5, 0, −0.5)", "distance_to_the_next_conduction_band_eV": 0.05, "hole_mass_mₑ": 48, "hole_masses_by_direction_mₑ": {"at 4° from b": 33, "at 11° from a": "over 50", "at 8° from the normal to the ab plane": "over 50"}, "hole_density_of_states_mass_mₑ": 14, "effective_density_of_valence_states_at_300_K_per_cm3": 1.3e+21, "valence_top_at": "Γ", "distance_to_the_next_valence_band_eV": 0.28}, "ground_state": {"method": "r²SCAN+rVV10", "program": "dft", "energy_above_hull_meV_per_atom": 179, "magnetic_order": "none"}, "notes_on_the_results": {"notes": ["Holes, whose edge lies at Γ: 32.8 mₑ at 4° from b, 61 at 11° from a and 65 at 8° from the normal to the ab plane, with a harmonic mean of 48.0. Their density-of-states mass, with all bands and valleys, is 13.6 mₑ. At the edge's own wavevector, the next band lies 0.42 eV lower. Among the states within 0.1 eV of the edge, that vertical distance falls to about 0.28 eV.", "The remaining notes are on the crystal's structure and ground state.", "Its volume ends 8% smaller than in the measured structure from which it began. The calculation leaves out thermal and zero-point expansion."], "on_the_method": {"known_error": "We have no test on crystals of molecules or on bands as narrow as its holes', whose masses depend strongly on the functional, and whose real carriers often hop as small polarons."}}, "run_times": {"this_property": ["r²SCAN+rVV10 single point with band energies, 6 runs (74 atoms, 20 k-points): from 6 s (bands at 1 k-point) to 69 s (bands at 320 k-points) on 16 vCPUs, summing to 3.6 min.", "BoltzTraP2, band interpolation and Boltzmann transport (74 atoms, 8 bands, 342 irreducible k-points): 10 s on 4 vCPUs (AMD EPYC).", "Together these used 58 vCPU-minutes."]}}